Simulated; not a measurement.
{"formula": "KMnTiS3", "space_group": "P-1", "property": "effective masses", "method": {"name": "r²SCAN without spin–orbit coupling or phonons, as the bare bands' conductivity masses, averaged over each edge's carriers at 300 K", "program": "The DFT code and BoltzTraP2 26.3.1", "known_error": "We have no test on magnets or on bands as narrow as its holes', whose masses depend strongly on the functional, and whose real carriers often hop as small polarons."}, "notes": ["A carrier's mass is the harmonic mean over directions.", "The distance to the next band is the least at one k-point, among the states within 0.1 eV of the edge.", "A density-of-states mass is that of one band with both spins which would hold as many carriers.", "The moments are held in their order, which a real crystal may have lost at 300 K. Another order, even of nearly the same energy, can halve or double a heavy mass.", "Values are capped at 50 mₑ. A heavier mass is only rough, and the interpolation's noise can make it far too light.", "Coordinates of k are in the reciprocal axes of the conventional cell.", "The remaining notes are on the crystal's structure and ground state.", "r²SCAN can choose the wrong magnetic order, or give one to a crystal that really has none."], "caution": "Some of these results are doubtful; see the notes after them.", "structure": {"cell": {"a": 7.377, "b": 7.398, "c": 10.469, "alpha": 69.49, "beta": 84.59, "gamma": 75.19}, "sites": [["K", "2i", 0.4856, 0.0057, 0.2522], ["K", "2i", 0.4872, 0.5027, 0.2478], ["Mn", "2i", 0.0677, 0.3538, 0.7446], ["Mn", "2i", 0.0723, 0.8529, 0.761], ["Ti", "1a", 0, 0, 0], ["Ti", "1c", 0, 0.5, 0], ["Ti", "2i", 0.002, 0.2456, 0.5107], ["S", "2i", 0.122, 0.3452, 0.2502], ["S", "2i", 0.1306, 0.8459, 0.2489], ["S", "2i", 0.2293, 0.9219, 0.5522], ["S", "2i", 0.2299, 0.2163, 0.9493], ["S", "2i", 0.2342, 0.4241, 0.5435], ["S", "2i", 0.2398, 0.7105, 0.9584]], "relaxed_in": "r²SCAN", "starting_structure": "a calculated one from the Alexandria database"}, "values": {"electron_mass_mₑ": 1.3, "electron_masses_by_direction_mₑ": {"along b": 0.47, "normal to the ab plane": 11, "normal to the bc plane": "over 50"}, "electron_density_of_states_mass_mₑ": 3.0, "effective_density_of_conduction_states_at_300_K_per_cm3": 1.3e+20, "conduction_bottom_at": "zone-boundary point k = (0.5, 0, 0)", "distance_to_the_next_conduction_band_of_its_spin_eV": 0.12, "distance_to_the_conduction_bottom_of_the_other_spin_eV": 0.01, "hole_mass_mₑ": 6.9, "hole_masses_by_direction_mₑ": {"at 14° from b": 4.2, "at 6° from c": 5.3, "normal to the bc plane": "over 50"}, "hole_density_of_states_mass_mₑ": 6.5, "effective_density_of_valence_states_at_300_K_per_cm3": 4.2e+20, "valence_top_at": "near k = (0.44, 0.44, 0.33)", "distance_to_the_next_valence_band_of_its_spin_eV": 0.09, "distance_to_the_valence_top_of_the_other_spin_eV": 0.06}, "ground_state": {"method": "r²SCAN", "program": "dft", "energy_above_hull_meV_per_atom": 56, "magnetic_order": "ferrimagnetic", "kind_of_order_is_decided_in_this_method": false}, "notes_on_the_results": {"notes": ["Electrons, whose edge lies at the zone-boundary point k = (0.5, 0, 0): 0.47 mₑ along b, 11.3 normal to the ab plane and 60 normal to the bc plane, with a harmonic mean of 1.34. Their density-of-states mass, that of one band with both spins which would hold as many carriers as all their valleys do, is 2.96 mₑ. At the edge's own wavevector, the next band of its spin lies 0.49 eV higher. Among the states within 0.1 eV of the edge, that vertical distance falls to about 0.12 eV. The other spin's edge lies about 0.01 eV higher.", "Holes, whose edge lies at a point near k = (0.44, 0.44, 0.33): 4.16 mₑ at 14° from b, 5.31 at 6° from c and 210 normal to the bc plane, with a harmonic mean of 6.92. Their density-of-states mass, that of one band with both spins which would hold as many carriers as all their valleys do, is 6.51 mₑ. At the edge's own wavevector, the next band of its spin lies 0.20 eV lower. Among the states within 0.1 eV of the edge, that vertical distance falls to about 0.09 eV. The other spin's edge lies about 0.06 eV lower.", "The gap of these bands, 0.29 eV, is well under HSE06's, 1.67, but HSE06 can overstate the gaps of such compounds, so either may be the nearer.", "The real crystal may be a metal, without these band edges.", "The remaining notes are on the crystal's structure and ground state.", "The crystal's relaxation began in space group Cmcm with 12 atoms in the primitive cell, and didn't keep that symmetry.", "The magnetic order is undecided, since the runs disagree on how the lowest states rank.", "Against the structure on which the magnetic orders were first compared, the lowest one's relaxation shifts atoms by up to 0.11 Å.", "Calculated moments can open a gap as narrow as this crystal's in one that is really a metal, as r²SCAN's do in TaSe₂, though a real gap may also be wider."]}, "run_times": {"this_property": ["r²SCAN single point with band energies, 6 runs (24 atoms, 270 k-points, spin-polarised): from 56 s (bands at 62 k-points) to 11 min (bands at 320 k-points) on 16 vCPUs, summing to 28 min.", "BoltzTraP2, band interpolation and Boltzmann transport (24 atoms, 11 bands, 583 irreducible k-points): 12 s on 4 vCPUs (Intel Xeon).", "Together these used 7.6 vCPU-hours."]}}